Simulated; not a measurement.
{"material": "amorphous Hf₀.₇Ta₀.₃O₂.₁₅ on Ge", "family": "amorphous insulators on silicon, germanium and other cubic channels", "design": {"channel": "Ge", "host": "Hf", "guest": "Ta", "share": 0.3, "nitrogen": 0}, "what": "one cell of amorphous Hf₀.₇Ta₀.₃O₂.₁₅", "formula": "Hf23Ta10O71", "method": "Quenched from the melt with the learned potential PET-MAD, which also gave the vibrations, and relaxed with its cell in r²SCAN (our DFT code). The gap with vibrations is from one snapshot, so its difference from the gap at rest is noisy. A gap is at Γ. It passes over one filled level for every 20 anions, and up to as many empty ones that are spread over fewer than ten atoms. The optical permittivity is from r²SCAN in VASP.", "check_against_measurements": {"summary": "This method failed its check, against internal photoemission from one group on 12 channels and photoemission from seven groups on silicon. Between channels, a change in the insulator's conduction edge over the channel's valence edge was 0.68 eV off (root mean square), where 0.5 was allowed and predicting no change gives 0.70. A change of insulator was 0.69 eV off for electrons, against 0.64, and 0.87 for holes, against 0.92. Without silica, both were about twice as far off as predicting no change. Against internal photoemission, the conduction edges of insulators other than silica lay 0.5 eV too low on silicon, on average, and 0.5 eV too high on germanium. Barriers for holes were 0.7 eV too high on average, and Al₂O₃'s and HfO₂'s on silicon 0.9 to 2.3 eV too high. Nine of the alloy channels weren't compared, SiGe among them. The channel's gap, which the barrier for electrons subtracts, is unchecked, as are the density, the permittivity and the bonds.", "properties": {}}, "caveats": ["By our own rule, a cell is partly crystallised if its cations' strongest Bragg peak is over half a perfect crystal's. Glassy ones have 0.15 to 0.4 of it, and some lie between.", "The hybrid's gaps of these glasses can miss those of real films by about 2 eV either way. Silica's is 9.9 eV against a measured 8.9 (Afanas'ev and Stesmans, 2000)."], "quench_ps": 14.1, "partly_crystallised": false, "density_g_cm3": 8.316, "optical_permittivity_zz": 4.098, "gap_ev": {"r2scan": 4.321, "hse06": 5.425, "dielectric_dependent_pbe0": 6.136, "dielectric_dependent_pbe0_with_vibrations": 5.64}, "cations": {"Hf": {"anions_around": 6.522, "median_bond_angstrom": 2.12}, "Ta": {"anions_around": 5.6, "median_bond_angstrom": 1.973}}, "largest_force_left_ev_angstrom": 0.044, "structure_from_learned_potential": {"lattice_angstrom": [[11.223, 0.0, 0.0], [0.0, 11.223, 0.0], [0.0, 0.0, 11.223]], "sites_fractional": [["O", 0.1834, 0.4145, 0.04], ["O", 0.4192, 0.2504, 0.1316], ["O", 0.5554, 0.087, 0.3117], ["O", 0.2912, 0.7594, 0.1332], ["O", 0.3264, 0.0129, 0.5784], ["O", 0.9717, 0.3018, 0.2452], ["O", 0.8483, 0.2468, 0.0477], ["O", 0.3078, 0.5643, 0.9503], ["Hf", 0.6018, 0.4778, 0.8004], ["O", 0.3477, 0.027, 0.2393], ["Hf", 0.2384, 0.5846, 0.1183], ["O", 0.1215, 0.1359, 0.5167], ["O", 0.9092, 0.1921, 0.8179], ["Ta", 0.8272, 0.3205, 0.8833], ["Ta", 0.2879, 0.4039, 0.8867], ["O", 0.4707, 0.572, 0.4905], ["Hf", 0.2232, 0.8915, 0.2385], ["O", 0.3049, 0.2636, 0.6423], ["O", 0.1907, 0.7549, 0.9296], ["O", 0.0749, 0.795, 0.2897], ["Hf", 0.1186, 0.2934, 0.6324], ["Hf", 0.0767, 0.1841, 0.3496], ["Hf", 0.3167, 0.8768, 0.9633], ["O", 0.521, 0.8621, 0.2979], ["O", 0.449, 0.1072, 0.7853], ["O", 0.4267, 0.3406, 0.401], ["Hf", 0.799, 0.3576, 0.2814], ["O", 0.6927, 0.9332, 0.1542], ["O", 0.495, 0.8533, 0.0124], ["O", 0.4905, 0.8325, 0.5388], ["Hf", 0.5043, 0.1961, 0.9299], ["O", 0.1555, 0.3704, 0.7955], ["O", 0.3053, 0.2329, 0.9348], ["O", 0.9169, 0.1033, 0.4058], ["O", 0.471, 0.3732, 0.8846], ["O", 0.232, 0.988, 0.838], ["Hf", 0.5178, 0.0, 0.1574], ["O", 0.918, 0.0124, 0.1691], ["O", 0.2846, 0.8534, 0.4025], ["Hf", 0.5599, 0.7794, 0.8629], ["O", 0.0047, 0.9071, 0.5044], ["O", 0.1853, 0.2286, 0.203], ["O", 0.1978, 0.9787, 0.0715], ["Ta", 0.6805, 0.803, 0.2797], ["Hf", 0.9693, 0.6295, 0.2652], ["Hf", 0.8523, 0.3976, 0.566], ["Hf", 0.9399, 0.9294, 0.3241], ["O", 0.0622, 0.6278, 0.8078], ["O", 0.7585, 0.9385, 0.3787], ["O", 0.6728, 0.2048, 0.8438], ["Ta", 0.5659, 0.6906, 0.5438], ["O", 0.1142, 0.1324, 0.7301], ["Hf", 0.0331, 0.3176, 0.0762], ["Ta", 0.4649, 0.3683, 0.2424], ["O", 0.6583, 0.9081, 0.798], ["O", 0.6502, 0.6791, 0.172], ["O", 0.2029, 0.7595, 0.644], ["O", 0.6974, 0.4204, 0.9549], ["O", 0.5488, 0.405, 0.6493], ["O", 0.6853, 0.7046, 0.4284], ["O", 0.0255, 0.4584, 0.6011], ["O", 0.615, 0.1201, 0.0554], ["Ta", 0.0101, 0.7099, 0.9414], ["Hf", 0.7284, 0.5731, 0.0544], ["O", 0.3784, 0.5006, 0.1979], ["O", 0.0016, 0.8731, 0.9369], ["O", 0.7563, 0.183, 0.2506], ["O", 0.8452, 0.669, 0.9673], ["O", 0.9416, 0.2547, 0.5958], ["Hf", 0.7565, 0.0506, 0.7771], ["Ta", 0.1094, 0.5003, 0.4515], ["O", 0.6012, 0.6498, 0.7066], ["O", 0.8363, 0.0333, 0.9475], ["O", 0.7824, 0.0845, 0.601], ["O", 0.5973, 0.6175, 0.9286], ["O", 0.4029, 0.0525, 0.0153], ["O", 0.3892, 0.7804, 0.8155], ["Ta", 0.7859, 0.0849, 0.1016], ["O", 0.5637, 0.0673, 0.527], ["O", 0.0559, 0.6417, 0.0957], ["Hf", 0.3985, 0.4183, 0.567], ["O", 0.9284, 0.9765, 0.7392], ["Ta", 0.2994, 0.0952, 0.7132], ["O", 0.8566, 0.7685, 0.2611], ["O", 0.1071, 0.0166, 0.3018], ["O", 0.1417, 0.3341, 0.4408], ["O", 0.3368, 0.5048, 0.7386], ["O", 0.0936, 0.1675, 0.0014], ["Hf", 0.1403, 0.7967, 0.4906], ["Hf", 0.7049, 0.1095, 0.4266], ["Ta", 0.2608, 0.1412, 0.0814], ["Hf", 0.244, 0.6627, 0.7812], ["O", 0.0311, 0.6559, 0.4517], ["Hf", 0.4463, 0.9795, 0.4356], ["O", 0.6271, 0.4064, 0.2215], ["O", 0.1321, 0.5332, 0.278], ["O", 0.8518, 0.5116, 0.1771], ["O", 0.2511, 0.5308, 0.5208], ["O", 0.7461, 0.3056, 0.4499], ["Hf", 0.9664, 0.0665, 0.587], ["O", 0.952, 0.4123, 0.9427], ["Hf", 0.0287, 0.0396, 0.876], ["O", 0.9009, 0.4752, 0.4003], ["O", 0.7772, 0.4211, 0.7352]]}, "structure_after_r2scan": {"lattice_angstrom": [[11.206, -0.199, 0.129], [-0.199, 11.278, -0.038], [0.129, -0.038, 11.145]], "sites_fractional": [["O", 0.1856, 0.4155, 0.0421], ["O", 0.4264, 0.2532, 0.1254], ["O", 0.5525, 0.0787, 0.316], ["O", 0.2879, 0.7629, 0.1301], ["O", 0.3214, 0.013, 0.5789], ["O", 0.9724, 0.3028, 0.2432], ["O", 0.8462, 0.2471, 0.0481], ["O", 0.3087, 0.5682, 0.9484], ["Hf", 0.6061, 0.4787, 0.7999], ["O", 0.3434, 0.0322, 0.2254], ["Hf", 0.24, 0.5866, 0.1202], ["O", 0.1228, 0.141, 0.5133], ["O", 0.9052, 0.195, 0.8123], ["Ta", 0.8272, 0.3203, 0.8838], ["Ta", 0.2928, 0.4058, 0.8883], ["O", 0.474, 0.5723, 0.4879], ["Hf", 0.2192, 0.8936, 0.236], ["O", 0.3046, 0.2668, 0.6369], ["O", 0.1897, 0.7537, 0.9242], ["O", 0.0712, 0.7973, 0.2927], ["Hf", 0.1193, 0.2964, 0.6321], ["Hf", 0.0757, 0.1869, 0.3474], ["Hf", 0.3153, 0.8771, 0.9576], ["O", 0.5167, 0.8574, 0.2984], ["O", 0.4457, 0.1177, 0.7822], ["O", 0.4281, 0.3428, 0.3957], ["Hf", 0.8013, 0.3573, 0.2809], ["O", 0.6911, 0.9308, 0.1518], ["O", 0.4906, 0.8531, 0.0144], ["O", 0.4865, 0.8285, 0.5457], ["Hf", 0.5056, 0.1978, 0.9325], ["O", 0.1614, 0.3724, 0.7961], ["O", 0.3031, 0.2329, 0.9364], ["O", 0.9162, 0.1037, 0.4063], ["O", 0.4725, 0.3732, 0.8837], ["O", 0.2288, 0.9889, 0.8346], ["Hf", 0.5148, 0.9964, 0.1549], ["O", 0.9161, 0.015, 0.1715], ["O", 0.2814, 0.8603, 0.4003], ["Hf", 0.5592, 0.7739, 0.8679], ["O", 0.0002, 0.9099, 0.5059], ["O", 0.1896, 0.23, 0.2009], ["O", 0.1918, 0.9749, 0.0661], ["Ta", 0.6767, 0.8037, 0.2783], ["Hf", 0.9687, 0.6304, 0.2697], ["Hf", 0.854, 0.3962, 0.5669], ["Hf", 0.9377, 0.9294, 0.3251], ["O", 0.0631, 0.6186, 0.8077], ["O", 0.7557, 0.9395, 0.3776], ["O", 0.673, 0.2022, 0.845], ["Ta", 0.5662, 0.6921, 0.5481], ["O", 0.1124, 0.1355, 0.73], ["Hf", 0.0336, 0.3153, 0.0716], ["Ta", 0.4667, 0.3737, 0.2366], ["O", 0.658, 0.9051, 0.8038], ["O", 0.6448, 0.6762, 0.1749], ["O", 0.203, 0.7589, 0.6439], ["O", 0.6943, 0.4161, 0.9552], ["O", 0.5566, 0.408, 0.6442], ["O", 0.6847, 0.7107, 0.4305], ["O", 0.0263, 0.4594, 0.604], ["O", 0.6159, 0.1165, 0.0562], ["Ta", 0.0094, 0.7023, 0.9413], ["Hf", 0.7223, 0.564, 0.0627], ["O", 0.3815, 0.5027, 0.1921], ["O", 0.9979, 0.8645, 0.9311], ["O", 0.7548, 0.1822, 0.2519], ["O", 0.8453, 0.6569, 0.972], ["O", 0.9425, 0.2562, 0.5918], ["Hf", 0.7561, 0.0502, 0.7795], ["Ta", 0.1145, 0.5052, 0.4558], ["O", 0.6056, 0.6508, 0.7089], ["O", 0.8401, 0.0336, 0.9484], ["O", 0.7819, 0.0815, 0.6025], ["O", 0.5997, 0.6145, 0.933], ["O", 0.4035, 0.052, 0.0088], ["O", 0.3918, 0.7787, 0.8135], ["Ta", 0.7858, 0.0835, 0.1039], ["O", 0.5641, 0.0642, 0.5353], ["O", 0.0572, 0.641, 0.0968], ["Hf", 0.4049, 0.4184, 0.5668], ["O", 0.9257, 0.9773, 0.7398], ["Ta", 0.2969, 0.1002, 0.7126], ["O", 0.8545, 0.7661, 0.2636], ["O", 0.1063, 0.0193, 0.2997], ["O", 0.1363, 0.3401, 0.436], ["O", 0.3488, 0.506, 0.7394], ["O", 0.0896, 0.1634, 0.0023], ["Hf", 0.1375, 0.8049, 0.4954], ["Hf", 0.7049, 0.1084, 0.4296], ["Ta", 0.2595, 0.1369, 0.0804], ["Hf", 0.2441, 0.6584, 0.7775], ["O", 0.0367, 0.6578, 0.4579], ["Hf", 0.4486, 0.973, 0.4434], ["O", 0.6317, 0.412, 0.2153], ["O", 0.1359, 0.5421, 0.2808], ["O", 0.8524, 0.5118, 0.1791], ["O", 0.2552, 0.5263, 0.53], ["O", 0.7472, 0.3027, 0.4505], ["Hf", 0.9655, 0.0691, 0.5876], ["O", 0.956, 0.4108, 0.9415], ["Hf", 0.0278, 0.0331, 0.877], ["O", 0.9023, 0.4779, 0.401], ["O", 0.7802, 0.4206, 0.7369]]}, "run_times": ["r²SCAN and HSE06 on the channel's crystal in our DFT code (8 atoms): 44 s on 16 vCPUs (Intel Xeon).", "melt, quench and vibrations of the glass with PET-MAD, 6 runs (104 atoms): 1,465 to 3,469 s each on 4 vCPUs (AMD EPYC, Intel Xeon).", "r²SCAN relaxation of the glass in our DFT code, 6 runs (104 atoms): 164 to 480 s each on 16 vCPUs (AMD EPYC).", "levels of the glass in our DFT code, once with HSE06 and twice with dielectric-dependent PBE0, 6 runs (104 atoms): 425 to 805 s each on 16 vCPUs (AMD EPYC, Intel Xeon).", "melt and quench of the insulator on the channel with PET-MAD, 10 runs (230 atoms): 439 to 1,492 s each on 16 vCPUs (AMD EPYC, Intel Xeon).", "r²SCAN relaxation of the stack in our DFT code, 10 runs (230 atoms): 470 to 697 s each on 16 vCPUs (AMD EPYC, Intel Xeon)."]}